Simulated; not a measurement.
{"formula": "CuVS2", "space_group": "P6_3/mmc", "property": "magnetic ground state among collinear orders", "method": {"name": "r²SCAN", "program": "dft", "known_error": "On insulators without a U in our tests, it told rightly whether a magnet has a net moment or is an antiferromagnet in 124 of 135, missed measured ordered moments by 0.4 μB on average, and gave an order to 9 of 22 that really have none. Its competing phases and elements may have used any of our builds. Put on one zero, their energies agreed within 0.13 meV per atom in nine of ten, but about one magnetic run in fifty ended in another state."}, "notes": ["The moments are spins alone, and a site's is that within a sphere whose radius is about 0.4 of its atom's shortest bond."], "caution": "Some of these results are doubtful; see the notes after them.", "structure": {"cell": {"a": 3.255, "c": 14.317}, "sites": [["Cu", "2a", 0, 0, 0], ["V", "2c", "1/3", "2/3", 0.25], ["S", "4e", 0, 0, 0.1497]], "relaxed_in": "r²SCAN", "starting_structure": "a calculated one from the Alexandria database"}, "values": {"magnetic_order": "antiferromagnetic", "kind_of_order_is_decided_in_this_method": true, "net_moment_μB_per_formula_unit": 0.0, "site_moments_μB": {"V": [0.93, -0.93]}, "list_of_orders": [{"order": "the ground state's order (spins opposed in 2/3 of the V–V pairs at 3.21 Å, 2/3 at 5.56 Å and 2/3 at 7.41 Å)", "energy_meV_per_magnetic_atom": -18.8}, {"order": "spins opposed in 2/3 of the V–V pairs at 3.21 Å, 2/3 at 5.56 Å and half at 7.41 Å (0.7 μB on V)", "energy_meV_per_magnetic_atom": -18.3}, {"order": "spins opposed in 2/3 of the V–V pairs at 3.21 Å, 2/3 at 5.56 Å and 1/3 at 7.41 Å (0.7 μB on V)", "energy_meV_per_magnetic_atom": -17.7}, {"order": "spins opposed in 2/3 of the V–V pairs at 3.21 Å, 1/3 at 5.56 Å and 2/3 at 7.41 Å (0.7 μB on V)", "energy_meV_per_magnetic_atom": -9.7}, {"order": "no moments", "energy_meV_per_magnetic_atom": 0}]}, "ground_state": {"method": "r²SCAN", "program": "dft", "energy_above_hull_meV_per_atom": 134}, "notes_on_the_results": {"notes": ["By their coarse meshes of k-points, the list's energies can be several meV off.", "Spins are opposed in 2/3 of the V–V pairs at 3.26 Å. The spins form alternating (110) layers, 1.6 Å apart.", "This is the lowest state found from 11 collinear starts. The list's distances and energies, per V, are from rougher runs with fewer k-points, on the structure relaxed from parallel spins. With the two compared states relaxed and with the full k-points, this state lies 31 meV per V below the state without moments. The list leaves out further states, from −8.3 up.", "In its magnetic order, a distortion strains the crystal by up to 0.5% and shifts atoms by up to 0.06 Å, which is averaged out in the structure that is given.", "Calculated moments can open a gap as narrow as this crystal's in one that is really a metal, as r²SCAN's do in TaSe₂, though a real gap may also be wider."]}}